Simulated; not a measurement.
{"formula": "CaZr2F11", "space_group": "Ibam", "property": "electric field gradients and quadrupole couplings", "method": {"name": "r²SCAN", "program": "dft", "known_error": "In our tests on 74 crystals, none a known magnet or with a U, 83 quadrupole couplings lay typically 10% from the measured ones, but small ones can be far off, and in four salts with nearly degenerate d orbitals Fe's Mössbauer splittings were mostly 1.6 to 3 times too large."}, "notes": ["The gradients are for atoms at rest. Vzz is the tensor's principal value of largest size. A coupling is the size of eQVzz/h, for the isotope's tabulated quadrupole moment Q (Stone, IAEA, INDC(NDS)-0833, 2021). A site's number counts its element's sites in the structure's order.", "The gradients are those of the magnetic state, whose order, uneven filling of the orbitals or slight distortion can give a site a gradient or an asymmetry that the structure's symmetry forbids. Where it makes a site's atoms differ, the largest is given. An NQR line leaves out the hyperfine field of that order, which would split it.", "The remaining notes are on the crystal's structure and ground state.", "r²SCAN can give a metal moments that are too large, or that the real one lacks, and can choose the wrong order."], "caution": "Some of these results are doubtful; see the notes after them.", "values": {"sites": {"Ca": {"Vzz_1e21_V_per_m2": 1.84, "asymmetry": 0.13, "Vzz_axis": "along c", "isotope": "43Ca", "quadrupole_coupling_size_MHz": 1.81, "highest_NQR_line_MHz": 0.388}, "Zr": {"Vzz_1e21_V_per_m2": -8.22, "asymmetry": 0.64, "isotope": "91Zr", "quadrupole_coupling_size_MHz": 35.0, "highest_NQR_line_MHz": 9.82}, "F1": {"Vzz_1e21_V_per_m2": 8.02, "asymmetry": 0.03}, "F2": {"Vzz_1e21_V_per_m2": 7.66, "asymmetry": 0.15}, "F3": {"Vzz_1e21_V_per_m2": -3.39, "asymmetry": 0.84}, "F4": {"Vzz_1e21_V_per_m2": 3.61, "asymmetry": 0.82}}}, "structure": {"cell": {"a": 7.83, "b": 10.101, "c": 10.684}, "sites": [["Ca", "4a", 0, 0, 0.25], ["Zr", "8j", 0.137, 0.3197, 0], ["F", "4d", 0.5, 0, 0], ["F", "8j", 0.1268, 0.7172, 0], ["F", "16k", 0.1036, 0.182, 0.1365], ["F", "16k", 0.2347, 0.0788, 0.3676]], "relaxed_in": "r²SCAN", "starting_structure": "a calculated one from the Alexandria database"}, "ground_state": {"method": "r²SCAN", "program": "dft", "energy_above_hull_meV_per_atom": 98, "magnetic_order": "ferromagnetic", "kind_of_order_is_decided_in_this_method": false}, "notes_on_the_results": {"notes": ["At Zr, F1, F2, F3 and F4, a coarser mesh of k-points may change the gradient by up to a quarter, or by 0.04 × 10²¹ V/m² where it is small.", "Where the asymmetry is near 1, Vzz's sign and axis say little.", "The remaining notes are on the crystal's structure and ground state.", "The magnetic order is undecided, since a rougher run with opposed spins, which are slight within the atomic spheres, ended near or below parallel spins and wasn't followed up.", "The ground state's Fermi level lies about 0.1 eV below a gap of about 6.6 eV, with 2 holes between them for every 28 atoms. The crystal's carriers and moments are those of holes in its anions' p bands. A functional without exact exchange spreads such holes too far, and so can a hybrid on the same symmetric structure. A real crystal would probably trap them, on single anions or in bonds between two, and not be a magnetic metal."]}, "run_times": {"this_property": ["r²SCAN single point with electric field gradients, 2 runs (28 atoms, spin-polarised): 51 s (144 k-points) and 76 s (256 k-points) on 16 vCPUs (AMD EPYC)."]}}